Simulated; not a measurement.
{"property": "cleavage", "host": "IrAl3", "host_structure": "Na3As-type", "plane": "(0 0 0 1)", "series": ["The cleavage of Na3As-type IrAl3", "The cleavage of Na3As-type crystals on (0 0 0 1)"], "definition": "The work of separation is the energy to part the crystal at a cut, per unit area, and so is the sum of the two new faces' energies. The rigid one moves the two sides apart with no atom relaxed, and the traction is its slope with the opening. The cut is the one with the lowest relaxed work that was found in the plane's own cell, and the lowest work also counts any wider cell that was searched. Griffith's toughness is the stress intensity at which a sharp mode-I crack on this plane releases the lowest work, by anisotropic elasticity in plane strain. It is given as a range over the directions of the crack's front. It leaves out lattice trapping and plastic flow, so a ductile metal's real toughness is far higher. The z axis is the plane's normal, so a slab's upper face is (0 0 0 1).", "method": "r²SCAN in VASP 6.6.1 (a patched build), on 16 atoms that are 15.5 Å thick, in a cell of 4.27 × 4.27 Å at 60°, with about 12.5 Å of vacuum once they're apart. The learned potential PET-MAD ranked 7 cuts of the plane's own cell, and searched the lowest for other forms, in 100 relaxations from shakes and bursts of heat. It searched 1 doubled cell and the 2×2 one likewise, for reconstructions and stepped cuts, in 984 more. r²SCAN then relaxed the starts that are listed, and every value and structure here is DFT's. No atom was added or removed, and a reconstruction of a longer period would be missed. Proposed forms in which a layer peels off were left out, since in a metastable crystal they begin another phase. So were clean faces on which the search's heat or hard shakes had put an atom on another element's site, or sunk one metal below another, which takes diffusion. The slab's middle, with 6 of its atoms, was held as in the crystal. The rest was relaxed on 27 k-points, and the energy is on 81 k-points, with Methfessel–Paxton smearing of 0.2 eV and, where its faces differ, a dipole correction. A relaxation had that only if the slab has a gap and its two vacuum levels differ by over 1 eV. The closed cell has the same points in the plane, and its cut was opened by lengthening its third vector, with fewer points along that as it opens, which can move the curve's tail by up to 3% of the work. All values are from plane waves to 600 eV and the PAW datasets Ir_sv_GW and Al. Stresses were corrected for the basis's Pulay stress. Moments, parallel on each face, were tried on any d elements among the atoms that lose bonds. A magnetic state is given if it's over 4 meV lower, so where moments are just setting in, a traction can be too high by a few per cent of the peak. PBEsol, RPBE and r²SCAN+rVV10 repeated the key energies, and the traction at r²SCAN's peak, as single points on its structures, strained to their own lattices, but for r²SCAN+rVV10, which is on r²SCAN's. The other functionals had the starting moments of r²SCAN's magnetic states, and tried no others. Bader's charges are from critic2. Neighbours are listed out to 3.06 Å, or to 1.22 times the nearest one's distance if that is more, and gaps are those on the k-mesh. There is no spin–orbit coupling, zero-point motion or temperature.", "known_errors": "The main method missed its check against published measurements, most of them taken from abstracts or at second hand: Griffith's toughness was off by 64% (1.3 MPa√m) at the median of 12 measured planes of metallic crystals, and too low in 9, as plastic flow adds to the real one, and the order was right in 60% of the pairs whose measurements differ by over 30%. The plane of lowest toughness was one that is seen to cleave most readily in 36 of 47 crystals. In a sample of planes, a finer k-mesh or a thicker slab moved the work by under 1%, but by 3% where a face reconstructs deeply. Single points in a second code, our DFT code, on the same structures gave most works within 2%, and all within about 4%. With dispersion a slab still attracts its images: twice the vacuum raised such functionals' works by up to 0.013 J/m², which is 3% of a layered crystal's. A harder search of the wider cells was then added wherever a wider form competes, except in metallic elements, but such a plane may have a still lower one. The traction is that of the cut of the lowest rigid work, and on the learned potential another cut's peak is over 10% lower in 4% of planes.", "doubts": ["Some of these results are doubtful; see the notes after them."], "rigid_work_of_separation_J_per_m2": {"r2SCAN": 3.21, "PBEsol": 3.34, "RPBE": 2.73, "r2SCAN+rVV10": 3.6}, "relaxed_work_of_separation_J_per_m2": {"r2SCAN": 2.93, "PBEsol": 3.16, "RPBE": 2.53, "r2SCAN+rVV10": 3.33}, "relaxed_work_of_separation_in_a_wider_cell_J_per_m2": {"r2SCAN": 2.69, "PBEsol": 2.87, "RPBE": 2.24, "r2SCAN+rVV10": 3.11}, "agreement_on_the_lowest_work": "The methods span 0.87 J/m², or 32% of their mean size.", "peak_traction_GPa": {"r2SCAN": 24.0, "PBEsol": 23.0, "RPBE": 20.5, "r2SCAN+rVV10": 24.8}, "agreement_on_the_traction": "The methods span 4.3 GPa, or 19% of their mean size.", "opening_at_the_peak_r2SCAN_ang": 0.56, "Griffith_toughness_r2SCAN_MPa_sqrt_m": [0.83, 0.83], "stiffness_along_the_normal_r2SCAN_GPa": 368, "cut": {"bonds_broken_in_the_cell": "2 Ir–Al of 2.55 Å, 3 Al–Al of 2.76 Å", "outermost_atoms": "1 Al on both faces", "gap_between_its_atomic_planes_ang": 1.24, "bonds_broken_per_nm2": 31.7, "rigid_work_per_broken_bond_r2SCAN_eV": 0.63}, "perfect_crystal_r2SCAN": {"space_group": "P6_3/mmc (194)", "conventional_cell_to_which_the_indices_refer": {"a_ang": 4.267, "c_ang": 7.737, "gamma": 120.0}, "atoms": [{"element": "Al", "neighbours_ang": "1 Ir at 2.552, 1 Al at 2.633, 3 Al at 2.756, 3 Al at 2.793, 3 Ir at 2.793", "bader_charge_e": 1.88}, {"element": "Ir", "neighbours_ang": "3 Al at 2.464, 2 Al at 2.552, 6 Al at 2.793", "bader_charge_e": -5.72}, {"element": "Al", "neighbours_ang": "3 Ir at 2.464, 6 Al at 2.793", "bader_charge_e": 1.95}]}, "rigid_opening_r2SCAN": {"columns": ["opening_ang", "energy_J_per_m2", "traction_GPa", "largest_moment_muB"], "rows": ["0 | 0.0 | 0.1 | –", "0.15 | 0.112 | 13.4 | –", "0.3 | 0.371 | 20.3 | –", "0.45 | 0.703 | 23.4 | –", "0.56 | 0.966 | 24.0 | –", "0.6 | 1.063 | 24.0 | –", "0.8 | 1.528 | 21.9 | –", "1.05 | 2.014 | 16.9 | –", "1.4 | 2.483 | 10.2 | 0.07", "1.9 | 2.844 | 4.67 | 0.13", "2.6 | 3.053 | 1.87 | 0.16", "3.6 | 3.181 | 0.52 | 0.16", "apart | 3.206 | – | 0.16"]}, "starts_on_the_coarser_mesh_r2SCAN": [{"start": "the rigid cut", "work_J_per_m2": 3.02}, {"start": "the rigid cut", "cut": {"bonds_broken_in_the_cell": "1 Ir–Al of 2.55 Å, 1 Al–Al of 2.63 Å, 3 Ir–Al of 2.79 Å, 3 Al–Al of 2.79 Å", "outermost_atoms": "1 Al on the upper face and 1 Ir + 1 Al on the lower", "gap_between_its_atomic_planes_ang": 1.32}, "work_J_per_m2": 3.82}, {"start": "a trial of moments", "work_J_per_m2": 2.93, "ended": "as the one given"}, {"start": "a shake of the best", "work_J_per_m2": 2.93}, {"start": "the potential's lowest", "cells": 4, "cut": "another, which is stepped", "work_J_per_m2": 2.69, "ended": "as the one given"}, {"start": "the potential's lowest", "cells": 2, "cut": "another, which is stepped", "work_J_per_m2": 2.79}], "relaxed_slab_r2SCAN": {"work_function_eV": 3.86, "moment_muB_per_cell": 1.06, "outermost_atoms_of_either_face": [{"element": "Al", "depth_ang": 0.0, "moved_outwards_ang": -0.07, "moved_sideways_ang": 0.0, "neighbours_ang": "1 Al at 2.548, 3 Al at 2.684, 3 Ir at 2.781", "bader_charge_e": 1.19, "moment_muB": 0.12}, {"element": "Al", "depth_ang": 1.06, "moved_outwards_ang": 0.18, "moved_sideways_ang": 0.0, "neighbours_ang": "3 Ir at 2.474, 3 Al at 2.684, 3 Al at 2.876", "bader_charge_e": 1.92, "moment_muB": 0.0}, {"element": "Ir", "depth_ang": 1.29, "moved_outwards_ang": -0.05, "moved_sideways_ang": 0.0, "neighbours_ang": "4 Al at 2.476, 3 Al at 2.766, 3 Al at 2.781", "bader_charge_e": -5.04, "moment_muB": 0.15}], "structure": {"cell_ang": [[4.267, 0.0, 0.0], [2.134, 3.696, 0.0], [0.0, 0.0, 26.7]], "atoms_ang": ["Al -2.134 1.232 6.322", "Ir -2.134 -1.232 7.612", "Al 0.000 0.000 7.386", "Al -2.134 1.232 8.870", "Al -2.134 -1.232 10.093", "Ir -2.134 1.232 11.435", "Al 0.000 0.000 11.435", "Al -2.134 -1.232 12.752", "Al -2.134 1.232 13.987", "Ir -2.134 -1.232 15.304", "Al 0.000 0.000 15.304", "Al -2.134 1.232 16.646", "Al -2.134 -1.232 17.869", "Ir -2.134 1.232 19.127", "Al 0.000 0.000 19.353", "Al -2.134 -1.232 20.417"]}}, "slab_in_the_wider_cell_r2SCAN": {"cell": "8.53 × 8.53 Å at 60°", "sort": "a stepped cut, which shares the atoms otherwise between the sides", "work_function_eV": {"upper_face": 3.78, "lower_face": 4.75}, "outermost_atoms_of_the_upper_face": [{"element": "Al", "depth_ang": 0.0, "neighbours_ang": "1 Al at 2.502, 3 Al at 2.641, 2 Ir at 2.704, 1 Ir at 2.727", "bader_charge_e": 1.36}, {"element": "Al", "depth_ang": 0.84, "neighbours_ang": "2 Ir at 2.497, 1 Ir at 2.545, 2 Al at 2.640, 1 Al at 2.663, 2 Al at 2.996", "bader_charge_e": 1.85}, {"element": "Al", "depth_ang": 0.98, "neighbours_ang": "3 Ir at 2.402, 3 Al at 2.641, 3 Al at 2.896", "bader_charge_e": 2.0}, {"element": "Ir", "depth_ang": 1.14, "neighbours_ang": "1 Al at 2.516, 3 Al at 2.545, 3 Al at 2.727, 3 Al at 2.812", "bader_charge_e": -4.78}, {"element": "Ir", "depth_ang": 1.2, "neighbours_ang": "1 Al at 2.402, 1 Al at 2.460, 2 Al at 2.497, 1 Al at 2.657, 2 Al at 2.704, 2 Al at 2.756", "bader_charge_e": -4.91}], "outermost_atoms_of_the_lower_face": [{"element": "Al", "depth_ang": 0.0, "neighbours_ang": "3 Al at 2.656, 1 Ir at 2.779", "bader_charge_e": 0.71}, {"element": "Al", "depth_ang": 1.04, "neighbours_ang": "1 Al at 2.656, 1 Al at 2.709, 2 Al at 2.753, 1 Al at 2.787, 2 Ir at 2.893, 1 Ir at 2.997", "bader_charge_e": 0.7}, {"element": "Al", "depth_ang": 1.38, "neighbours_ang": "1 Al at 2.503, 3 Al at 2.672, 3 Ir at 2.707", "bader_charge_e": 1.42}, {"element": "Al", "depth_ang": 2.31, "neighbours_ang": "3 Ir at 2.487, 3 Al at 2.787, 3 Al at 2.887", "bader_charge_e": 1.83}, {"element": "Al", "depth_ang": 2.33, "neighbours_ang": "1 Ir at 2.470, 2 Ir at 2.484, 1 Al at 2.672, 2 Al at 2.753, 2 Al at 2.816, 1 Al at 2.944", "bader_charge_e": 1.86}], "structure": {"cell_ang": [[8.535, 0.0, 0.0], [4.267, 7.391, 0.0], [0.0, 0.0, 28.0]], "atoms_ang": ["Ir -2.132 -1.231 12.671", "Al 0.002 0.001 12.671", "Ir 0.002 2.465 12.671", "Al 2.136 3.697 12.671", "Ir 2.136 -1.231 12.671", "Al 4.269 0.001 12.671", "Ir 4.269 2.465 12.671", "Al 6.403 3.697 12.671", "Al -2.132 1.233 6.259", "Al 0.002 4.929 13.987", "Al 2.136 1.233 13.987", "Al 4.269 4.929 13.987", "Al -2.132 -1.210 7.302", "Al -0.016 2.454 7.302", "Al 2.136 -1.231 7.640", "Al 4.287 2.454 7.302", "Ir -2.132 1.233 9.038", "Al -0.029 0.019 8.586", "Ir -0.010 4.935 8.790", "Al 2.136 3.697 8.564", "Ir 2.136 1.220 8.790", "Al 4.300 0.019 8.586", "Ir 4.281 4.935 8.790", "Al 6.403 3.662 8.586", "Al -2.132 -1.196 10.011", "Al -0.028 2.447 10.011", "Al 2.136 -1.231 10.142", "Al 4.300 2.447 10.011", "Al -2.132 1.233 11.408", "Al 0.038 4.908 11.293", "Al 2.136 1.275 11.293", "Al 4.233 4.908 11.293", "Ir -2.132 -1.303 20.350", "Al -0.053 0.033 20.711", "Ir 0.064 2.501 20.350", "Al 2.136 3.697 20.569", "Ir 2.136 -1.231 20.413", "Al 4.324 0.033 20.711", "Ir 4.207 2.501 20.350", "Al 6.403 3.634 20.711", "Al -2.132 1.233 13.987", "Al 0.014 4.922 21.553", "Al 2.136 1.247 21.553", "Al 4.257 4.922 21.553", "Al -2.132 -1.231 15.223", "Al 0.002 2.465 15.223", "Al 2.136 -1.231 15.223", "Al 4.269 2.465 15.223", "Ir -2.132 1.233 16.536", "Al 0.002 0.001 16.556", "Ir -0.006 4.933 16.519", "Al 2.136 3.697 16.616", "Ir 2.136 1.224 16.519", "Al 4.269 0.001 16.556", "Ir 4.277 4.933 16.519", "Al 6.403 3.697 16.556", "Al -2.132 -1.131 17.897", "Al -0.085 2.415 17.897", "Al 2.136 -1.231 17.897", "Al 4.356 2.415 17.897", "Al -2.132 1.233 19.558", "Al -0.001 4.930 19.052", "Al 2.136 1.230 19.052", "Al 4.272 4.930 19.052"]}}, "notes_on_the_results": {"doubts": ["r²SCAN gave the host's atoms at the faces moments of up to 0.16 μB, though the crystal isn't a magnet. It tends to overstate metals' magnetism.", "The wider slab's relaxation reaches its held middle, whose bonds changed by up to 4.2% and whose forces reach 0.3 eV/Å. So a thicker slab may give a lower work."]}, "run_times": ["r²SCAN relaxation of the crystal, in VASP (8 atoms): 430 s on 32 vCPUs (AMD EPYC).", "a search of cuts and their faces on the learned potential PET-MAD (16 atoms): 211 s on 16 vCPUs (AMD EPYC).", "r²SCAN relaxation of a slab, in VASP, 3 runs (16 atoms): 306 to 383 s each on 16 vCPUs (AMD EPYC).", "r²SCAN relaxation of a slab, from a shake, in VASP (16 atoms): 902 s on 16 vCPUs (AMD EPYC).", "r²SCAN single point of a slab, in VASP, 4 runs (16 atoms): 54 to 614 s each on 16 vCPUs (AMD EPYC).", "r²SCAN single point of the closed cell, in VASP (16 atoms): 137 s on 16 vCPUs (AMD EPYC).", "r²SCAN single point of a partly opened cut, in VASP, 11 runs (16 atoms): 111 to 1,035 s each on 16 vCPUs (AMD EPYC, Intel Xeon).", "PBEsol relaxation of the crystal, in VASP (8 atoms): 64 s on 32 vCPUs (AMD EPYC).", "PBEsol single point of the closed cell, in VASP (16 atoms): 36 s on 16 vCPUs (Intel Xeon).", "PBEsol single point of a slab, in VASP, 2 runs (16 atoms): 109 to 135 s each on 16 vCPUs (AMD EPYC).", "PBEsol single point of a partly opened cut, in VASP (16 atoms): 42 s on 16 vCPUs (AMD EPYC).", "RPBE relaxation of the crystal, in VASP (8 atoms): 75 s on 32 vCPUs (AMD EPYC).", "RPBE single point of the closed cell, in VASP (16 atoms): 43 s on 16 vCPUs (Intel Xeon).", "RPBE single point of a slab, in VASP, 2 runs (16 atoms): 124 to 132 s each on 16 vCPUs (AMD EPYC, Intel Xeon).", "RPBE single point of a partly opened cut, in VASP (16 atoms): 50 s on 16 vCPUs (Intel Xeon).", "r²SCAN+rVV10 single point of the closed cell, in VASP (16 atoms): 107 s on 16 vCPUs (AMD EPYC).", "r²SCAN+rVV10 single point of a slab, in VASP, 2 runs (16 atoms): 263 to 1,048 s each on 16 vCPUs (AMD EPYC).", "r²SCAN+rVV10 single point of a partly opened cut, in VASP (16 atoms): 130 s on 16 vCPUs (AMD EPYC).", "a search of faces in a wider cell on the learned potential PET-MAD, 4 runs (32 to 64 atoms): 336 to 1,949 s each on 16 vCPUs (AMD EPYC, Intel Xeon).", "r²SCAN relaxation of a slab, in VASP, 4 runs (32 to 64 atoms): 660 to 2,789 s each on 32 vCPUs (AMD EPYC).", "r²SCAN trial of moments, in VASP (64 atoms): 3,177 s on 32 vCPUs (AMD EPYC).", "r²SCAN single point of a slab, in VASP, 2 runs (64 atoms): 1,869 to 5,796 s each on 32 vCPUs (AMD EPYC).", "PBEsol single point of a slab, in VASP, 2 runs (64 atoms): 791 to 1,223 s each on 32 vCPUs (AMD EPYC).", "RPBE single point of a slab, in VASP, 2 runs (64 atoms): 575 to 1,262 s each on 32 vCPUs (AMD EPYC).", "r²SCAN+rVV10 single point of a slab, in VASP, 2 runs (64 atoms): 1,678 to 11,326 s each on 32 vCPUs (AMD EPYC, Intel Xeon).", "r²SCAN phonons and stiffness of the unstrained crystal, in VASP (32 atoms): 3,572 s on 32 vCPUs (AMD EPYC)."]}